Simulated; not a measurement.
{"step": "NH3* → NH2* + H*", "covered_by": "NH*, 14 in the cell, or 12.5 a nm²", "face": "Mo(110)", "about": "Part of a network of reactions for the thermal atomic layer deposition of Mo on itself. The slab was cut from the crystal at rev-vdW-DF2's lattice (a = 3.149 Å), and is 6.7 Å thick, with its lowest 50% of atoms held. In rev-vdW-DF2's tests of this slab with Cl, CO and an adatom, a finer k-mesh than the energies' moved an energy of adsorption by up to 0.03 eV (1.5%), a wider cell (where the site was the same) by 0.02 eV (0.8%), and more held layers by 0.02 eV (0.9%), where the percentages are of those energies' mean size. ", "method": "Plane-wave PAW DFT in our DFT code. rev-vdW-DF2 made the structures and vibrations, from starts that learned potentials proposed, and r²SCAN+rVV10, optB88-vdW and RPBE are single points on those structures. optB88-vdW is close kin to rev-vdW-DF2, so their agreement shows little. RPBE has no dispersion, so it binds large fragments too weakly, to the slab and to each other. A star marks what is adsorbed. Energies are electronic, with no zero-point energy unless they say so. PET-MAD ran with D3 dispersion. The slab is Mo64, with its lowest 32 atoms held, in a cell of 1.12 nm² by 22.5 Å, with a dipole correction. Its k-mesh is 2×2 shifted for structures and 3×3 for energies, which are extrapolated from a Gaussian smearing of 0.2 eV. Each energy had a search for lower electronic states. rev-vdW-DF2's also tested for a magnet, and the other methods have spin only where it found one. In a bond or a structure the slab's atoms are marked (s) and the layer's (l), and z is from the slab's highest atom under the layer alone. Atoms count as bonded within 1.22 times the sum of their covalent radii plus 0.1 Å, and hollows of different stacking aren't told apart. Wavenumbers are with the slab held still, so by the reduced mass the stretch of a bond to one of its atoms is too low, by up to about half where that atom is much the lighter. The layer is held still too, so the stretch of a heavy atom's bond to one of its light atoms can be several times too low. The layer's copies are spectators, and whatever the equation names is added to them. Every structure has that same count, which stay whole on the slab but are arranged anew, and its energy is taken against the layer alone, as its own search arranged it, which needn't be the lowest way. What is added can squeeze the spectators into the rest of a small cell, which can cost more than on a wide face at this coverage. Only a metal atom that is added, bare or in a complex, may bond to spectators, and not if one of its ligands is their like. Any other bond to one counts as another species, and so as another step. Whether such a layer would form, or last at a process's temperature, isn't tested here. Each reactant and product is at its lowest found, in a cell of its own with the whole layer.", "the_layer_alone_in_rev-vdW-DF2": {"copies_by_their_bonds": {"N to 3 Mo": 10, "N to 4 Mo": 4}}, "search": "The learned potential PET-MAD began 18 scans and 40 guesses with the bonds half made, tried tops in 112 further arrangements of the spectators, and refined the lowest. DFT tried 2 of its lowest paths, and a lower one may exist. Moves between sites, of the spectators too, are taken to be faster than the step.", "known_errors": ["Against 15 barriers of small molecules on Ru, Rh, Ir and NiAl, derived from measurements (three are those of functionals that match molecular beams, one of them RPBE), the mean absolute error was 0.41 eV (46% of the mean size) in rev-vdW-DF2, 0.50 (55%) in r²SCAN+rVV10, 0.35 (39%) in optB88-vdW and 0.16 (18%) in RPBE. On average rev-vdW-DF2 put the 7 from the gas 0.56 eV (77%) too low, the 5 splittings on the surface 0.29 eV (31%) too low and the 3 recombinations 0.28 eV (22%) too high. In rev-vdW-DF2, 29 differences between them of over 0.2 eV (0.87 on average) were 58% off, and 86% had the right sign. So rev-vdW-DF2 missed our pass mark (0.2 eV and 25%, with differences under 50% off and 85% right in sign). RPBE met it. Trends between faces are barely tested. No measured case had a halogen, a precursor or a large ligand, or was on Mo or a silicide.", "That check is of clean faces. Among spectators only two values were checked, water's binding among O on Ru and CO's barrier to burning among O on Rh (with 0.44 of a layer, against the measured 0.5), and the mean absolute error was 0.18 eV (20% of the mean size) in rev-vdW-DF2, 0.33 (37%) in r²SCAN+rVV10, 0.18 (21%) in optB88-vdW and 0.27 (30%) in RPBE. These are too few for a pass.", "A lower arrangement may exist. A fragment that is no step's reactant has seldom had such a start.", "Of 161 random states and tops on covered faces, a search twice as long from another seed found one lower by over 0.1 eV for 29 (18%), by 1.12 eV at most, and only a higher one for 25. It found one for 1 of the 2 that had none.", "In 14 random cases with no spin in the narrower cells, VASP's r²SCAN+rVV10 gave the saddles' heights over their two ends within 0.008 eV of this program's on average (1.0% of their mean size), and 0.04 eV at worst."], "outcome": "The top is a saddle that was converged on DFT's forces, with a negative curvature along its mode. DFT relaxations from its two sides gave the structures before and after it. Those could stop at 0.05 eV/Å, so either may be a shelf and no true minimum.", "top_above_the_reactants_eV": {"covered": {"rev-vdW-DF2": 1.03, "r²SCAN+rVV10": 1.09, "optB88-vdW": 1.08, "RPBE": 1.12, "range": "0.09 eV, 8% of their mean size (0.06 eV without RPBE)"}, "clean": {"rev-vdW-DF2": 0.76, "r²SCAN+rVV10": 0.78, "optB88-vdW": 0.82, "RPBE": 0.92}}, "top_above_the_free_molecule_eV": {"covered": {"rev-vdW-DF2": 0.47, "r²SCAN+rVV10": 0.44, "optB88-vdW": 0.51, "RPBE": 1.22, "range": "0.78 eV, 118% of their mean size (0.07 eV without RPBE)", "signs": "agree"}, "clean": {"rev-vdW-DF2": -0.35, "r²SCAN+rVV10": -0.44, "optB88-vdW": -0.3, "RPBE": 0.26}}, "top_above_the_products_eV": {"covered": {"rev-vdW-DF2": 1.48, "r²SCAN+rVV10": 1.59, "optB88-vdW": 1.49, "RPBE": 1.36, "range": "0.23 eV, 16% of their mean size (0.11 eV without RPBE)"}, "clean": {"rev-vdW-DF2": 1.59, "r²SCAN+rVV10": 1.68, "optB88-vdW": 1.64, "RPBE": 1.57}}, "reaction_energy_eV": {"covered": {"rev-vdW-DF2": -0.46, "r²SCAN+rVV10": -0.5, "optB88-vdW": -0.41, "RPBE": -0.24, "range": "0.26 eV, 65% of their mean size (0.09 eV without RPBE)", "signs": "agree"}, "clean": {"rev-vdW-DF2": -0.83, "r²SCAN+rVV10": -0.9, "optB88-vdW": -0.82, "RPBE": -0.65}}, "rise_of_the_top_from_the_clean_face_eV": {"rev-vdW-DF2": 0.82, "r²SCAN+rVV10": 0.87, "optB88-vdW": 0.81, "RPBE": 0.96, "range": "0.15 eV, 17% of their mean size (0.06 eV without RPBE)", "signs": "agree"}, "rates": {"about": "By transition-state theory, at kT/h over the highest in free energy of the top and the two sides, with no tunnelling, diffusion or count of equivalent paths. Where two fragments meet, a constant is per site, and is to be multiplied by both coverages. The adsorbate's atoms vibrate harmonically on a rigid slab, with imaginary modes and those under 50 cm⁻¹ raised to that, which understates the entropy of what is loosely bound. They leave out the layer's own vibrations and the entropy of its arrangements.", "°C": [200, 300, 400], "forward": {"rev-vdW-DF2_zero_point_change_to_the_top_eV": -0.23, "rev-vdW-DF2_prefactor_over_the_top_at_300_°C_per_s": "4.9e+12", "log10_rate_constant_per_s": {"rev-vdW-DF2": [4.2, 5.7, 6.8], "r²SCAN+rVV10": [3.5, 5.2, 6.3], "optB88-vdW": [3.6, 5.2, 6.4], "RPBE": [3.2, 4.9, 6.1], "range": [1.0, 0.8, 0.7], "range_without_RPBE": [0.7, 0.5, 0.5]}}, "backward": {"rev-vdW-DF2_zero_point_change_to_the_top_eV": -0.11, "rev-vdW-DF2_prefactor_over_the_top_at_300_°C_per_s": "4.2e+13", "log10_rate_constant_per_s": {"rev-vdW-DF2": [-1.1, 1.5, 3.4], "r²SCAN+rVV10": [-2.3, 0.6, 2.7], "optB88-vdW": [-1.2, 1.5, 3.4], "RPBE": [0.2, 2.7, 4.4], "range": [2.5, 2.1, 1.7], "range_without_RPBE": [1.2, 0.9, 0.7]}}, "from_the_gas": {"about": "Of an ideal gas that is trapped at every collision, and then either leaves or takes this step, on 15 sites a nm². It assumes a free way to where the path begins, which may be a ready hole in the layer, so the real chance may be orders of magnitude lower.", "collisions_per_site_and_s_at_10_Pa": [20000.0, 18000.0, 16000.0], "log10_chance_per_collision_if_the_way_in_is_free": {"rev-vdW-DF2": [-6.7, -5.9, -5.4], "r²SCAN+rVV10": [-6.4, -5.7, -5.2], "optB88-vdW": [-7.1, -6.3, -5.7], "RPBE": [-14.6, -12.5, -11.0], "range": [8.2, 6.8, 5.8], "range_without_RPBE": [0.7, 0.6, 0.5]}}}, "in_rev-vdW-DF2": {"apart": {"NH3*": "N to 1 Mo", "H*": "H to 3 Mo", "NH2*": "N to 2 Mo"}, "along_the_path": {"before": {"eV_against_the_top_on_the_structures_mesh": -1.01, "parting_N1–H2_Å": 1.02, "bonded": "N to 1 Mo"}, "top": {"eV_against_the_top_on_the_structures_mesh": 0.0, "parting_N1–H2_Å": 1.52, "bonded": "N to 1 Mo; H to 2 Mo"}, "after": {"eV_against_the_top_on_the_structures_mesh": -1.34, "parting_N1–H2_Å": 2.39, "bonded": "N to 2 Mo; H to 3 Mo"}}, "at_the_top": {"bonds_to_the_slab_Å": {"N1–Mo(s)": [2.19], "H2–Mo(s)": [2.06, 2.1]}, "own_bonds_Å": {"N1–H3": 1.02, "N1–H4": 1.02}, "bader_charge_e": -0.52, "bader_charges_e": {"N1": -1.09, "H2": -0.08, "H3": 0.3, "H4": 0.34}, "work_function_eV": {"the_layer_alone": 2.8, "with_it": 2.79}, "wavenumbers_cm-1": "1193i 193 225 264 400 428 650 922 1044 1467 3354 3510", "to_the_nearest_spectators_Å": ["H4–N(l) 2.36", "N1–N(l) 2.73", "H2–N(l) 2.82"], "structure_Å": "N1 0.00 0.00 2.00; H2 -0.05 1.21 1.08; H3 -0.70 -0.08 2.74; H4 0.94 0.04 2.38; Mo(s) -0.57 -0.40 -0.08; Mo(s) 1.36 1.96 -0.28; N(l) 2.61 0.96 0.98; N(l) -2.38 0.52 0.77; N(l) -1.01 3.86 1.13"}}, "run_times": ["a search for a fragment's layers with the learned potential PET-MAD (100 atoms): 1,037 s on 16 vCPUs (AMD EPYC).", "anneals by molecular dynamics, and relaxations with a learned potential, and not DFT (92 atoms): 89 s on one shared H100.", "relaxations with a learned potential, and not DFT (92 atoms): 1 s on one shared H100.", "rev-vdW-DF2 relaxation of a slab in our DFT code, 5 runs (92 atoms): 44 to 98 s each on 16 vCPUs (AMD EPYC).", "rev-vdW-DF2 single point on a slab in our DFT code, with a search for lower electronic states, 3 runs (92 to 96 atoms): 23 to 559 s each on 16 vCPUs (AMD EPYC).", "a search for a fragment's poses with the learned potential PET-MAD (68 atoms): 48 s on 16 vCPUs (AMD EPYC).", "a search for a step's saddles with the learned potential PET-MAD, 2 runs (68 to 96 atoms): 505 to 1,437 s each on 16 vCPUs (AMD EPYC).", "a search for a fragment's poses among spectators with the learned potential PET-MAD (96 atoms): 262 s on 16 vCPUs (AMD EPYC).", "rev-vdW-DF2 search for a saddle and its ends in our DFT code, with the learned potential PET-MAD choosing the steps (96 atoms): 828 s on 16 vCPUs (AMD EPYC).", "r²SCAN+rVV10 single point on a slab in our DFT code, with a search for lower electronic states, 2 runs (92 to 96 atoms): 138 to 142 s each on 16 vCPUs (AMD EPYC).", "optB88-vdW single point on a slab in our DFT code, with a search for lower electronic states, 2 runs (92 to 96 atoms): 47 to 84 s each on 16 vCPUs (AMD EPYC).", "RPBE single point on a slab in our DFT code, with a search for lower electronic states, 2 runs (92 to 96 atoms): 36 to 61 s each on 16 vCPUs (AMD EPYC).", "rev-vdW-DF2 force constants of an adsorbate by finite differences in our DFT code (96 atoms): 665 s on 16 vCPUs (Intel Xeon)."]}